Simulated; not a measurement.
{"material": "amorphous SiO₂/largely crystalline HfO₂ with an oxide layer of 50% Ca and 50% Sn", "family": "dipole layers between amorphous silica and largely crystalline hafnia", "design": {"dopant": "Sn", "codopant": "Ca", "share": 50}, "added_cations_1e14_per_cm2": {"Ca": 3.63, "Sn": 3.63}, "method": "Learned potentials made this structure. NEP89 quenched the two films, and PET-MAD relaxed them, and then, with every mass set to 25 u, melted the middle of the stack at 5000 K, held it at 3200 K for 4.5 ps, cooled it to 1400 K in 9 ps and then to 100 K, and relaxed it. r²SCAN at 500 eV (PAW, Γ point, dipole correction) then relaxed it for up to 12 steps, towards 0.12 eV/Å. Atoms tagged 0 stayed where the potentials put them, and those tagged 2 moved as one body. The undoped stacks' and crystalline oxides' values were calculated beforehand in the DFT code, with the same PAW files. A threshold shift is the vacuum step of a blank, which is the same stack with a layer of HfO₂, less this stack's.", "check_against_measurements": "This method missed its check: for six elements, differences between mean shifts were 0.32 V off, where 0.25 was allowed and predicting no change gives 0.44. That supports a large change's direction, and not its size. The other quantities are unchecked. No measured shift was compared for Ca. No measured shift was compared for Sn.", "limits": "There is no silicon channel, gate metal or fixed charge, and the layer was put at the interface by hand. The potentials have no explicit long-range electrostatics. PET-MAD's energies favour large dipoles more than r²SCAN's do, so it probably exaggerates differences between layers. The slab's free faces can set its gap. The melt's height is fixed by an assumed volume for each oxide, which the added thickness mostly repeats.", "note": "This is one small glass. Its step scatters from glass to glass by 0.6 to 1.2 V, depending on the layer, so only the mean of many is a prediction. A state's shares are as the DFT code divides it among the atoms, and another division would give other shares.", "zero_of_the_shifts": "The blank only adds HfO₂ to HfO₂, which should shift nothing, yet its vacuum step lies 0.26 ± 0.05 V from that of the stack with no layer, for an unknown cause. So the zero of these shifts is unsure by about that much, and those from the blank were mostly more negative than the measured ones.", "threshold_shift_of_all_cells_V": {"mean": -0.522, "standard_error": 0.074, "cells": 123, "mean_from_the_stack_with_no_layer": -0.273}, "r2SCAN": {"vacuum_step_hafnia_less_silica_eV": -1.845, "slab_gap_eV": 2.394, "highest_filled_state_shares": {"Si": 0.04, "O": 0.94, "Hf": 0.0, "Sn": 0.0, "Ca": 0.02}, "lowest_empty_state_shares": {"Si": 0.02, "O": 0.56, "Hf": 0.09, "Sn": 0.31, "Ca": 0.02}, "threshold_shift_V": 0.579, "largest_force_left_eV_per_angstrom": 0.097, "dopants": {"Ca": {"effective_coordination_number": 4.7, "oxygen_bond_angstrom": 2.349, "share_of_its_oxygens_on_Si": 0.72, "share_of_its_oxygens_on_Hf": 0.17}, "Sn": {"effective_coordination_number": 4.85, "oxygen_bond_angstrom": 2.015, "share_of_its_oxygens_on_Si": 0.35, "share_of_its_oxygens_on_Hf": 0.47}}, "Si_O_Si_bridges": 41, "oxygens_on_one_Si": 14, "O_O_bonds": 0}, "structure_from_the_learned_potentials": {"cell_angstrom": [10.5, 10.5, 29.0], "elements": "Si O Si O O O O O O Si O O Si O O O Si O O O Si O O O Si O O O O O Si O Si Si Si Si Si Si O O O O O Si Si O O O Si O O Si O Si Si O O Si O Si O O O O Si O O O O O Si O O O O Hf O O O O Hf O O Hf O Hf Hf O O O O O Hf O Hf O Hf O Hf Hf Hf O Hf O Hf O Hf O Hf O O Hf O O Hf O Hf O O O O O O Hf Hf Hf Hf O O O O Hf O O O O O O O O O Hf O O O O O O O Sn O Sn Ca O O O Ca Ca Ca O O O Sn Sn", "tags": "11010110011110111000000011111010111100011100100100101001100110111001000112222112122212121111211211121212221122211211221112111221122222221111221211111111111111111111", "positions_angstrom": [[8.053, 5.25, 13.772], [9.607, 5.622, 13.925], [9.562, 9.841, 6.52], [0.972, 7.445, 14.96], [8.583, 8.67, 5.912], [0.126, 6.945, 11.792], [10.373, 1.292, 11.247], [3.155, 3.699, 8.075], [9.185, 4.072, 5.815], [3.669, 5.395, 11.466], [1.843, 0.197, 9.802], [7.46, 1.148, 13.21], [8.206, 7.481, 9.425], [2.905, 9.26, 7.808], [5.236, 5.658, 11.812], [4.806, 1.937, 10.38], [2.48, 9.277, 9.401], [1.441, 1.63, 7.511], [7.373, 2.01, 5.995], [2.531, 6.176, 7.525], [7.741, 3.559, 6.446], [5.068, 5.57, 7.805], [2.299, 7.861, 5.584], [6.284, 1.317, 8.266], [4.955, 9.528, 11.313], [1.253, 2.818, 9.79], [9.134, 8.619, 10.258], [2.578, 1.585, 11.847], [7.131, 6.76, 10.374], [8.574, 0.166, 7.537], [6.351, 6.793, 11.78], [7.752, 3.458, 8.102], [5.366, 2.983, 16.012], [6.213, 1.276, 9.877], [4.035, 2.335, 11.763], [8.16, 0.311, 14.492], [7.122, 0.737, 7.01], [2.515, 6.272, 5.908], [0.587, 4.054, 7.531], [5.687, 8.238, 12.07], [6.17, 10.19, 10.412], [3.434, 5.707, 9.888], [2.121, 0.061, 5.607], [1.067, 1.28, 5.942], [6.73, 2.579, 13.417], [4.037, 5.784, 5.431], [10.129, 0.573, 5.608], [1.323, 8.155, 9.713], [3.575, 5.255, 8.359], [0.416, 9.106, 7.032], [7.654, 3.864, 12.991], [7.108, 8.424, 6.611], [6.908, 10.414, 15.47], [5.492, 5.781, 6.244], [1.964, 9.177, 6.482], [9.577, 6.544, 9.292], [7.395, 6.524, 12.98], [1.657, 3.068, 8.247], [7.347, 8.009, 8.171], [1.372, 1.427, 10.764], [5.212, 2.55, 12.909], [6.373, 9.893, 6.452], [3.43, 3.837, 11.656], [2.732, 6.312, 12.384], [10.475, 7.539, 10.326], [0.985, 2.749, 5.233], [1.237, 5.369, 5.359], [7.536, 1.857, 10.554], [6.233, 7.219, 5.978], [6.572, 4.59, 5.918], [0.334, 4.105, 5.93], [7.443, 5.361, 15.276], [8.822, 9.534, 13.807], [2.233, 8.274, 21.947], [0.47, 3.34, 23.762], [3.982, 7.16, 22.233], [5.727, 5.754, 21.748], [0.943, 4.36, 19.539], [8.385, 0.738, 17.594], [7.486, 0.534, 23.699], [5.643, 10.13, 19.83], [3.978, 3.344, 23.76], [0.476, 0.532, 23.704], [3.975, 1.909, 22.235], [7.09, 4.57, 19.84], [0.482, 7.157, 22.24], [9.274, 8.037, 19.276], [7.473, 3.343, 23.758], [7.642, 7.189, 20.212], [8.865, 8.455, 17.362], [7.776, 9.725, 19.518], [9.024, 2.916, 18.668], [9.224, 4.493, 23.335], [5.873, 8.362, 18.643], [5.85, 6.534, 19.539], [2.22, 0.497, 21.75], [9.105, 0.901, 19.486], [10.446, 9.761, 19.494], [9.258, 4.596, 19.72], [2.224, 4.492, 23.335], [1.987, 9.279, 19.811], [5.725, 3.025, 21.94], [8.437, 2.548, 16.665], [3.974, 5.784, 23.701], [0.472, 1.907, 22.233], [3.988, 8.592, 23.762], [7.115, 9.442, 17.286], [0.72, 7.331, 20.13], [5.727, 4.494, 23.329], [7.481, 8.593, 23.76], [5.732, 8.277, 21.938], [1.396, 4.1, 16.294], [10.008, 3.725, 16.382], [9.225, 5.753, 21.754], [2.282, 5.918, 19.342], [4.707, 4.385, 15.647], [9.235, 9.745, 23.331], [9.235, 8.275, 21.946], [4.157, 1.914, 20.095], [4.361, 1.753, 15.755], [3.931, 6.842, 20.146], [0.486, 8.59, 23.767], [3.899, 9.486, 20.292], [5.734, 3.194, 19.426], [2.224, 2.621, 19.43], [7.477, 1.909, 22.229], [5.734, 9.742, 23.33], [5.635, 5.672, 17.85], [9.409, 6.087, 18.592], [5.729, 0.5, 21.748], [7.473, 5.786, 23.707], [7.481, 7.16, 22.234], [3.978, 0.534, 23.703], [2.223, 3.021, 21.95], [9.23, 0.5, 21.743], [2.218, 5.749, 21.752], [3.134, 9.608, 15.944], [2.291, 0.489, 18.702], [3.633, 4.253, 19.379], [6.606, 7.952, 15.904], [0.476, 5.782, 23.712], [2.233, 9.743, 23.335], [7.127, 1.748, 20.095], [9.224, 3.027, 21.942], [2.042, 5.763, 17.242], [5.326, 0.296, 17.97], [1.676, 4.553, 14.455], [0.447, 1.845, 20.164], [4.505, 10.408, 12.54], [3.475, 0.654, 17.128], [9.12, 1.405, 15.187], [2.468, 7.664, 16.287], [9.101, 3.135, 9.717], [6.205, 2.932, 17.454], [4.084, 7.154, 15.261], [3.809, 8.982, 10.283], [5.013, 9.295, 14.436], [8.616, 0.016, 11.533], [9.025, 7.694, 15.164], [2.333, 8.049, 18.258], [6.72, 2.728, 15.081], [2.319, 2.611, 17.369], [5.679, 6.151, 15.957], [1.041, 6.113, 13.401]]}, "structure_after_r2SCAN": {"cell_angstrom": [10.5, 10.5, 29.0], "elements": "Si O Si O O O O O O Si O O Si O O O Si O O O Si O O O Si O O O O O Si O Si Si Si Si Si Si O O O O O Si Si O O O Si O O Si O Si Si O O Si O Si O O O O Si O O O O O Si O O O O Hf O O O O Hf O O Hf O Hf Hf O O O O O Hf O Hf O Hf O Hf Hf Hf O Hf O Hf O Hf O Hf O O Hf O O Hf O Hf O O O O O O Hf Hf Hf Hf O O O O Hf O O O O O O O O O Hf O O O O O O O Sn O Sn Ca O O O Ca Ca Ca O O O Sn Sn", "tags": "11010110011110111000000011111010111100011100100100101001100110111001000112222112122212121111211211121212221122211211221112111221122222221111221211111111111111111111", "positions_angstrom": [[7.924, 5.209, 13.753], [9.473, 5.582, 13.9], [9.562, 9.841, 6.52], [0.784, 7.433, 14.844], [8.583, 8.67, 5.912], [0.034, 6.822, 11.703], [10.273, 1.298, 11.171], [3.155, 3.699, 8.075], [9.185, 4.072, 5.815], [3.59, 5.393, 11.45], [1.771, 0.165, 9.793], [7.34, 1.12, 13.122], [8.164, 7.446, 9.42], [2.905, 9.26, 7.808], [5.152, 5.652, 11.825], [4.688, 1.906, 10.313], [2.43, 9.256, 9.384], [1.441, 1.63, 7.511], [7.373, 2.01, 5.995], [2.531, 6.176, 7.525], [7.741, 3.559, 6.446], [5.068, 5.57, 7.805], [2.299, 7.861, 5.584], [6.284, 1.317, 8.266], [4.895, 9.516, 11.273], [1.227, 2.809, 9.778], [9.092, 8.577, 10.256], [2.47, 1.578, 11.835], [7.082, 6.73, 10.366], [8.574, 0.166, 7.537], [6.275, 6.78, 11.76], [7.752, 3.458, 8.102], [5.129, 2.928, 15.851], [6.133, 1.284, 9.864], [3.92, 2.328, 11.694], [7.988, 0.263, 14.405], [7.122, 0.737, 7.01], [2.515, 6.272, 5.908], [0.587, 4.054, 7.531], [5.631, 8.233, 12.025], [6.108, 10.193, 10.383], [3.413, 5.736, 9.874], [2.121, 0.061, 5.607], [1.067, 1.28, 5.942], [6.613, 2.549, 13.318], [4.037, 5.784, 5.431], [10.129, 0.573, 5.608], [1.276, 8.125, 9.685], [3.575, 5.255, 8.359], [0.416, 9.106, 7.032], [7.551, 3.835, 12.942], [7.108, 8.424, 6.611], [6.705, 10.353, 15.333], [5.492, 5.781, 6.244], [1.964, 9.177, 6.482], [9.524, 6.516, 9.233], [7.3, 6.51, 12.974], [1.657, 3.068, 8.247], [7.347, 8.009, 8.171], [1.29, 1.409, 10.726], [5.099, 2.54, 12.824], [6.373, 9.893, 6.452], [3.333, 3.831, 11.578], [2.633, 6.285, 12.37], [10.425, 7.494, 10.267], [0.985, 2.749, 5.233], [1.237, 5.369, 5.359], [7.418, 1.894, 10.584], [6.233, 7.219, 5.978], [6.572, 4.59, 5.918], [0.334, 4.105, 5.93], [7.256, 5.31, 15.234], [8.671, 9.5, 13.713], [1.858, 8.232, 21.809], [0.095, 3.298, 23.624], [3.607, 7.118, 22.096], [5.353, 5.712, 21.61], [0.599, 4.309, 19.391], [8.07, 0.702, 17.475], [7.111, 0.492, 23.561], [5.27, 10.138, 19.681], [3.603, 3.302, 23.622], [0.102, 0.49, 23.567], [3.601, 1.867, 22.098], [6.736, 4.533, 19.715], [0.107, 7.115, 22.102], [8.922, 8.0, 19.168], [7.099, 3.301, 23.62], [7.271, 7.155, 20.076], [8.559, 8.426, 17.256], [7.415, 9.685, 19.375], [8.681, 2.883, 18.55], [8.85, 4.451, 23.197], [5.502, 8.349, 18.502], [5.475, 6.54, 19.394], [1.846, 0.455, 21.612], [8.749, 0.869, 19.36], [10.087, 9.724, 19.378], [8.887, 4.564, 19.602], [1.849, 4.45, 23.197], [1.64, 9.27, 19.671], [5.351, 2.983, 21.802], [8.181, 2.514, 16.544], [3.6, 5.742, 23.564], [0.097, 1.865, 22.095], [3.613, 8.55, 23.624], [6.817, 9.404, 17.168], [0.356, 7.282, 19.997], [5.352, 4.452, 23.191], [7.107, 8.551, 23.622], [5.358, 8.235, 21.801], [1.152, 4.052, 16.157], [9.775, 3.67, 16.279], [8.85, 5.711, 21.616], [1.919, 5.872, 19.212], [4.516, 4.339, 15.435], [8.86, 9.703, 23.193], [8.861, 8.233, 21.809], [3.813, 1.844, 19.958], [4.124, 1.701, 15.585], [3.553, 6.809, 20.009], [0.112, 8.548, 23.63], [3.549, 9.451, 20.172], [5.37, 3.184, 19.288], [1.878, 2.564, 19.302], [7.102, 1.867, 22.091], [5.36, 9.7, 23.192], [5.27, 5.637, 17.729], [9.043, 6.043, 18.47], [5.354, 0.458, 21.61], [7.098, 5.744, 23.569], [7.107, 7.118, 22.096], [3.604, 0.492, 23.566], [1.848, 2.979, 21.812], [8.856, 0.458, 21.606], [1.843, 5.707, 21.614], [2.86, 9.585, 15.838], [1.951, 0.451, 18.538], [3.283, 4.196, 19.262], [6.332, 7.903, 15.79], [0.101, 5.74, 23.574], [1.858, 9.701, 23.198], [6.748, 1.708, 19.954], [8.849, 2.985, 21.804], [1.766, 5.719, 17.11], [4.992, 0.284, 17.813], [1.486, 4.464, 14.321], [0.097, 1.802, 20.027], [4.418, 10.396, 12.486], [3.161, 0.668, 16.97], [8.938, 1.343, 15.131], [2.232, 7.652, 16.193], [9.04, 3.123, 9.749], [5.888, 2.907, 17.33], [3.838, 7.114, 15.188], [3.751, 8.952, 10.264], [4.768, 9.27, 14.373], [8.524, 0.002, 11.47], [8.812, 7.669, 15.062], [1.967, 8.013, 18.136], [6.537, 2.666, 14.989], [2.075, 2.569, 17.224], [5.446, 6.093, 15.833], [0.91, 6.074, 13.338]]}, "run_times": ["melt and quench of 2 cells with the learned potential PET-MAD, 64 runs (164 atoms): 2,916 to 5,098 s each on 4 vCPUs (AMD EPYC, Intel Xeon).", "r²SCAN relaxation, 128 runs (164 atoms): 119 to 1,020 s each on 16 vCPUs (AMD EPYC, Intel Xeon).", "HSE06 single point, 2 runs (164 atoms): 821 to 843 s each on 16 vCPUs (Intel Xeon)."]}